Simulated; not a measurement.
{"series": "Ions by the loss of OEt from MH(OEt)2, in the gas", "what_changes": "the central atom, M", "about": "These values are gathered from the members' own records, and the series may have further members that aren't given here. A pair of members is compared in the methods that have both. The methods disagree on it if two put it in opposite orders, each by more than any stated margin, and it's otherwise too close to tell if one is within that margin. Signs are counted likewise. A percentage is null where the mean size is within the margin. Agreement between methods doesn't show that they're right.", "quantities": [{"quantity": "the threshold at 0 K of dissociative attachment, with the electron on what is lost, in eV", "methods_and_checks": ["A threshold is the least energy that an electron has to bring for the parts at rest, with no barrier or resonance calculated, and a negative one means that the step gives out energy. Single points in PySCF, in a triple-zeta basis with diffuse functions (quadruple zeta for CCSD(T)), on ωB97X-D3(BJ) structures, with a shared spin–orbit shift and, unless the value is vertical, zero-point energy. A member may never have been made. Each ion has the lowest form that any start reached. Other isomers weren't searched for, and may lie lower. Thresholds of attachment aren't checked against measurements."], "members": [{"member": "e⁻ + YH(OEt)2 → YH(OEt) + OEt⁻", "ωB97M-V": 3.37, "PBE0-D3(BJ)": 3.2, "r²SCAN-D4": 3.16, "B2GP-PLYP-D3(BJ)": 3.33, "CCSD(T)": 3.38}, {"member": "e⁻ + LaH(OEt)2 → LaH(OEt) + OEt⁻", "ωB97M-V": 3.27, "PBE0-D3(BJ)": 3.09, "r²SCAN-D4": 3.02, "B2GP-PLYP-D3(BJ)": 3.18, "CCSD(T)": 3.21}, {"member": "e⁻ + SiH(OEt)2 → SiH(OEt) + OEt⁻", "ωB97M-V": 1.56, "PBE0-D3(BJ)": 1.81, "r²SCAN-D4": 1.89, "B2GP-PLYP-D3(BJ)": 1.76, "CCSD(T)": 1.67}], "agreement": {"margin": 0.05, "all methods": {"on_each_member's_sign": {"agree": 3, "disagree": 0}, "on_each_pair's_order": {"agree": 3, "disagree": 0}}, "PBE0-D3(BJ) against ωB97M-V": {"on_each_member's_sign": {"agree": 3, "disagree": 0}, "on_each_pair's_order": {"agree": 3, "disagree": 0}, "mean_difference": -0.0333, "mean_absolute_difference_as_percent_of_the_mean_size": 7.3, "mean_absolute_difference_in_changes_between_members_as_percent_of_their_mean_size": 23.8}, "r²SCAN-D4 against ωB97M-V": {"on_each_member's_sign": {"agree": 3, "disagree": 0}, "on_each_pair's_order": {"agree": 3, "disagree": 0}, "mean_difference": -0.0433, "mean_absolute_difference_as_percent_of_the_mean_size": 9.6, "mean_absolute_difference_in_changes_between_members_as_percent_of_their_mean_size": 32.0}, "B2GP-PLYP-D3(BJ) against ωB97M-V": {"on_each_member's_sign": {"agree": 3, "disagree": 0}, "on_each_pair's_order": {"agree": 3, "disagree": 0}, "mean_difference": 0.0233, "mean_absolute_difference_as_percent_of_the_mean_size": 4.0, "mean_absolute_difference_in_changes_between_members_as_percent_of_their_mean_size": 16.0}, "CCSD(T) against ωB97M-V": {"on_each_member's_sign": {"agree": 3, "disagree": 0}, "on_each_pair's_order": {"agree": 3, "disagree": 0}, "mean_difference": 0.02, "mean_absolute_difference_as_percent_of_the_mean_size": 2.2, "mean_absolute_difference_in_changes_between_members_as_percent_of_their_mean_size": 9.4}}}, {"quantity": "the threshold at 0 K of dissociative ionisation, in eV", "methods_and_checks": ["A threshold is the least energy that an electron has to bring for the parts at rest, with no barrier or resonance calculated, and a negative one means that the step gives out energy. Single points in PySCF, in a triple-zeta basis with diffuse functions (quadruple zeta for CCSD(T)), on ωB97X-D3(BJ) structures, with a shared spin–orbit shift and, unless the value is vertical, zero-point energy. A member may never have been made. Each ion has the lowest form that any start reached. Other isomers weren't searched for, and may lie lower. The check that follows covers only the members that are marked as within it. On 16 measured thresholds of dissociative ionisation (of halomethanes, three hydrides and three carbonyls), ωB97M-V is off by a mean of 0.25 eV (2.1%), which passes the limit of 3% that was set beforehand, as do its trends."], "members": [{"member": "e⁻ + YH(OEt)2 → YH(OEt)⁺ + OEt + 2 e⁻", "note": "OEt keeps 1 imaginary mode, of up to 64i cm⁻¹, which pushing the atoms that way didn't remove.", "ωB97M-V": 10.54, "PBE0-D3(BJ)": 10.34, "r²SCAN-D4": 10.31, "B2GP-PLYP-D3(BJ)": 10.61, "CCSD(T)": 10.73}, {"member": "e⁻ + LaH(OEt)2 → LaH(OEt)⁺ + OEt + 2 e⁻", "note": "OEt keeps 1 imaginary mode, of up to 64i cm⁻¹, which pushing the atoms that way didn't remove.", "ωB97M-V": 9.82, "PBE0-D3(BJ)": 9.65, "r²SCAN-D4": 9.62, "B2GP-PLYP-D3(BJ)": 9.87, "CCSD(T)": 9.92}, {"member": "e⁻ + SiH(OEt)2 → SiH(OEt)⁺ + OEt + 2 e⁻", "note": "OEt keeps 1 imaginary mode, of up to 64i cm⁻¹, which pushing the atoms that way didn't remove.", "ωB97M-V": 11.41, "PBE0-D3(BJ)": 11.42, "r²SCAN-D4": 11.41, "B2GP-PLYP-D3(BJ)": 11.52, "CCSD(T)": 11.67}], "agreement": {"margin": 0.05, "all methods": {"on_each_member's_sign": {"agree": 3, "disagree": 0}, "on_each_pair's_order": {"agree": 3, "disagree": 0}}, "PBE0-D3(BJ) against ωB97M-V": {"on_each_member's_sign": {"agree": 3, "disagree": 0}, "on_each_pair's_order": {"agree": 3, "disagree": 0}, "mean_difference": -0.12, "mean_absolute_difference_as_percent_of_the_mean_size": 1.2, "mean_absolute_difference_in_changes_between_members_as_percent_of_their_mean_size": 13.2}, "r²SCAN-D4 against ωB97M-V": {"on_each_member's_sign": {"agree": 3, "disagree": 0}, "on_each_pair's_order": {"agree": 3, "disagree": 0}, "mean_difference": -0.143, "mean_absolute_difference_as_percent_of_the_mean_size": 1.4, "mean_absolute_difference_in_changes_between_members_as_percent_of_their_mean_size": 14.5}, "B2GP-PLYP-D3(BJ) against ωB97M-V": {"on_each_member's_sign": {"agree": 3, "disagree": 0}, "on_each_pair's_order": {"agree": 3, "disagree": 0}, "mean_difference": 0.0767, "mean_absolute_difference_as_percent_of_the_mean_size": 0.7, "mean_absolute_difference_in_changes_between_members_as_percent_of_their_mean_size": 3.8}, "CCSD(T) against ωB97M-V": {"on_each_member's_sign": {"agree": 3, "disagree": 0}, "on_each_pair's_order": {"agree": 3, "disagree": 0}, "mean_difference": 0.183, "mean_absolute_difference_as_percent_of_the_mean_size": 1.7, "mean_absolute_difference_in_changes_between_members_as_percent_of_their_mean_size": 10.1}}}, {"quantity": "the threshold at 0 K of dissociative attachment, with the electron on what remains, in eV", "methods_and_checks": ["A threshold is the least energy that an electron has to bring for the parts at rest, with no barrier or resonance calculated, and a negative one means that the step gives out energy. Single points in PySCF, in a triple-zeta basis with diffuse functions (quadruple zeta for CCSD(T)), on ωB97X-D3(BJ) structures, with a shared spin–orbit shift and, unless the value is vertical, zero-point energy. A member may never have been made. Each ion has the lowest form that any start reached. Other isomers weren't searched for, and may lie lower. Thresholds of attachment aren't checked against measurements."], "members": [{"member": "e⁻ + YH(OEt)2 → YH(OEt)⁻ + OEt", "note": "OEt keeps 1 imaginary mode, of up to 64i cm⁻¹, which pushing the atoms that way didn't remove.", "ωB97M-V": 4.14, "PBE0-D3(BJ)": 3.95, "r²SCAN-D4": 3.91, "B2GP-PLYP-D3(BJ)": 4.17, "CCSD(T)": 4.04}, {"member": "e⁻ + LaH(OEt)2 → LaH(OEt)⁻ + OEt", "note": "In the reference determinant of CCSD(T), LaH(OEt)⁻ is a mixture of spins (⟨S²⟩ is 0.36, against 0.00 for a pure singlet), which makes CCSD(T) less sure. OEt keeps 1 imaginary mode, of up to 64i cm⁻¹, which pushing the atoms that way didn't remove.", "ωB97M-V": 4.14, "PBE0-D3(BJ)": 3.94, "r²SCAN-D4": 3.88, "B2GP-PLYP-D3(BJ)": 4.12, "CCSD(T)": 4.02}, {"member": "e⁻ + SiH(OEt)2 → SiH(OEt)⁻ + OEt", "note": "OEt keeps 1 imaginary mode, of up to 64i cm⁻¹, which pushing the atoms that way didn't remove.", "ωB97M-V": 2.84, "PBE0-D3(BJ)": 2.77, "r²SCAN-D4": 2.8, "B2GP-PLYP-D3(BJ)": 3.06, "CCSD(T)": 2.98}], "agreement": {"margin": 0.05, "all methods": {"on_each_member's_sign": {"agree": 3, "disagree": 0}, "on_each_pair's_order": {"agree": 2, "disagree": 0, "too_close_to_tell": 1}}, "PBE0-D3(BJ) against ωB97M-V": {"on_each_member's_sign": {"agree": 3, "disagree": 0}, "on_each_pair's_order": {"agree": 2, "disagree": 0, "too_close_to_tell": 1}, "mean_difference": -0.153, "mean_absolute_difference_as_percent_of_the_mean_size": 4.1, "mean_absolute_difference_in_changes_between_members_as_percent_of_their_mean_size": 10.0}, "r²SCAN-D4 against ωB97M-V": {"on_each_member's_sign": {"agree": 3, "disagree": 0}, "on_each_pair's_order": {"agree": 2, "disagree": 0, "too_close_to_tell": 1}, "mean_difference": -0.177, "mean_absolute_difference_as_percent_of_the_mean_size": 4.8, "mean_absolute_difference_in_changes_between_members_as_percent_of_their_mean_size": 16.9}, "B2GP-PLYP-D3(BJ) against ωB97M-V": {"on_each_member's_sign": {"agree": 3, "disagree": 0}, "on_each_pair's_order": {"agree": 2, "disagree": 0, "too_close_to_tell": 1}, "mean_difference": 0.0767, "mean_absolute_difference_as_percent_of_the_mean_size": 2.4, "mean_absolute_difference_in_changes_between_members_as_percent_of_their_mean_size": 18.5}, "CCSD(T) against ωB97M-V": {"on_each_member's_sign": {"agree": 3, "disagree": 0}, "on_each_pair's_order": {"agree": 2, "disagree": 0, "too_close_to_tell": 1}, "mean_difference": -0.0267, "mean_absolute_difference_as_percent_of_the_mean_size": 3.2, "mean_absolute_difference_in_changes_between_members_as_percent_of_their_mean_size": 20.0}}}]}